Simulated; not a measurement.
{"formula": "VFePt2", "space_group": "Pmmn", "property": "relaxed structure and formation energy", "method": {"name": "r²SCAN", "program": "our DFT code", "known_error": "On magnetic metals in our tests, it missed measured formation enthalpies by 0.08 eV per atom and volumes by 2% on average. Its competing phases and elements may have used any of our builds. Put on one zero, their energies agreed within 0.13 meV per atom in nine of ten, but about one magnetic run in fifty ended in another state."}, "notes": ["A learned potential took the relaxation's first steps, and DFT finished it. No distortion of lower symmetry was looked for, except any that an order of spins or orbitals brings, so the crystal may be unstable against one.", "The values with spin–orbit coupling rest on a further run, with no atom moved and the spins started along c. All the others leave it out. In our tests on six compounds, our DFT code and VASP differed by 0.01 eV per atom on average in the coupling's effect on the formation energy.", "The hull is built from a list of measured and predicted phases of these elements, in the same method. Most of those were relaxed by a learned potential and then loosely by DFT, which in a few left the potential's cell as it was.", "In our tests the cohesive energies of 22 transition metals missed by 0.4 eV per atom on average, and a compound carries its elements' errors in proportion.", "The states at the Fermi level are averaged over about 0.1 eV.", "The formation energy is relative to bcc V, ferromagnetic bcc Fe and fcc Pt.", "r²SCAN puts the magnetic metals Cr, Fe and Co too low in energy beside many of their compounds, so one that has been made can seem unstable, most of all where that element is among its competing phases. In our tests, the formation energies of CoSb, Co₂P, Zr₂Co, HfCo₂, FeGe, FeSi and Cr₃Si lay about 0.1 to 0.2 eV per atom above measured ones, but those of Pt's alloys with Cr or Fe (CrPt₃, FePt, FePt₃ and Fe₃Pt) lay about as far below.", "r²SCAN can give a metal moments that are too large, or that the real one lacks, and can choose the wrong order."], "values": {"formation_energy_eV_per_atom": -0.55, "energy_above_hull_meV_per_atom": 0, "cohesive_energy_eV_per_atom": 5.72, "band_gap_eV": 0.0, "states_at_fermi_level_per_eV_per_atom": 0.45, "unenhanced_sommerfeld_coefficient_mJ_per_K2_per_mol_of_atoms": 1.06, "density_g_per_cm3": 14.68, "volume_Å3_per_atom": 14.06, "magnetic_order": "ferrimagnetic", "kind_of_order_is_decided_in_this_method": true, "net_moment_μB_per_formula_unit": 1.59, "formation_energy_with_spin_orbit_eV_per_atom": -0.539, "band_gap_with_spin_orbit_eV": 0.0, "states_at_fermi_level_with_spin_orbit_per_eV_per_atom": 0.49, "dimensions_of_bonding": 3, "is_polar": false, "nearest_neighbours_Å": {"Fe–Pt": 2.67, "V–Pt": 2.68}, "neighbours": {"V": "8 Pt (6 at 2.68 and 2 at 2.78 Å) and 4 Fe (2 at 2.70 and 2 at 2.71 Å) [anticuboctahedron]", "Fe": "8 Pt (4 at 2.67, 2 at 2.68 and 2 at 2.78 Å) and 4 V (2 at 2.70 and 2 at 2.71 Å) [anticuboctahedron]", "Pt": "4 Fe (2 at 2.67, 1 at 2.68 and 1 at 2.78 Å), 4 V (3 at 2.68 and 1 at 2.78 Å) and 4 Pt (2 at 2.71 and 2 at 2.77 Å) [anticuboctahedron]"}, "shortest_distances_of_other_pairs_Å": {"V–V": 3.83, "Fe–Fe": 3.83}, "lowest_mixture_of_other_formulas": [{"formula": "VFe5Pt6", "space_group": "Cmmm", "share_of_atoms": 0.6, "formation_energy_eV_per_atom": -0.417, "structure_is_from": "Alexandria"}, {"formula": "VPt", "space_group": "Pmma", "share_of_atoms": 0.4, "formation_energy_eV_per_atom": -0.678, "structure_is_from": "the Materials Project"}], "energy_above_that_mixture_meV_per_atom": -28}, "structure": {"origin_choice": 2, "cell": {"a": 4.377, "b": 5.423, "c": 4.737}, "sites": [["V", "2a", 0.25, 0.25, 0.1675], ["Fe", "2b", 0.25, 0.75, 0.1676], ["Pt", "4e", 0.25, 0.0001, 0.6789]], "relaxed_in": "r²SCAN", "before_relaxation": {"source": "a guess, made by putting other elements into another crystal's structure, and relaxing or resizing it with learned potentials", "space_group": "Pmmn", "origin_choice": 2, "cell": {"a": 4.343, "b": 5.417, "c": 4.758}, "sites": [["V", "2a", 0.25, 0.25, 0.158], ["Fe", "2b", 0.25, 0.75, 0.1615], ["Pt", "4e", 0.25, 0.0007, 0.6777]]}}, "notes_on_the_results": {"notes": ["Learned potentials relaxed some other structures of this formula and put them higher, and DFT didn't calculate them. The nearest is in space group P4/mmm, and is estimated to lie about 60 meV per atom higher.", "The relaxed crystal is itself among the listed phases, one built by analogy with a form of VNiPt₂."]}, "run_times": {"relaxation_and_ground_state": ["The learned potential PET-OMat, first guess at the structure, which DFT may not use (8 atoms): 12 s on 4 vCPUs (AMD EPYC).", "Our DFT code, r²SCAN single point (8 atoms, 96 k-points, spin-polarised): 32 s on 4 vCPUs (AMD EPYC).", "Our DFT code, r²SCAN relaxation, 2 runs (spin-polarised): 20 s (8 atoms, 360 k-points, 6 steps) and 62 s (16 atoms, 180 k-points, 9 steps) on 16 vCPUs (AMD EPYC).", "Our DFT code, r²SCAN single point, 9 runs (8 atoms, light settings): from 11 s (300 k-points) to 56 s (300 k-points, spin-polarised) on 4 vCPUs (AMD EPYC), summing to 3.8 min.", "Our DFT code, r²SCAN single point, 16 runs (spin-polarised): from 9 s (16 atoms, 150 k-points, light settings) to 37 s (16 atoms, 384 k-points) on 16 vCPUs (AMD EPYC), summing to 5.0 min.", "Our DFT code, r²SCAN single point with band energies (8 atoms, 784 k-points, bands at 320 k-points, spin-polarised): 21 s on 16 vCPUs (AMD EPYC).", "Our DFT code, r²SCAN single point with density of states (8 atoms, 216 k-points, 1,728-point k-mesh for the density of states, spin-polarised): 21 s on 16 vCPUs (AMD EPYC).", "Our DFT code, r²SCAN+SOC single point with density of states (8 atoms, 216 k-points, 1,728-point k-mesh for the density of states): 32 s on 16 vCPUs (AMD EPYC).", "Together these used 2.3 vCPU-hours."]}}